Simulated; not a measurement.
{"formula": "GaGeAsSe", "space_group": "P3m1", "property": "spin–orbit splittings at the band edges", "method": {"name": "r²SCAN with spin–orbit coupling", "program": "dft", "known_error": "In our tests on 11 semiconductors with no atom heavier than tellurium, r²SCAN's split-off energies were typically 5% under the measured ones (in Carrier and Wei, arXiv:cond-mat/0403409), while its gaps are usually too narrow, and its spin splittings have had only one test against measurement (Sakano et al., arXiv:1205.3005)."}, "notes": ["The bands, and so the gap, were made self-consistent with spin–orbit coupling, with no atom moved.", "Coordinates of k are in the reciprocal axes of the conventional cell."], "caution": "The crystal's structure or ground state is in some doubt; see the notes after the results.", "structure": {"cell": {"a": 3.777, "c": 7.911}, "sites": [["Ga", "1a", 0, 0, 0], ["Ge", "1a", 0, 0, 0.3064], ["As", "1b", "1/3", "2/3", 0.4479], ["Se", "1c", "2/3", "1/3", 0.857]], "relaxed_in": "r²SCAN+rVV10", "starting_structure": "a calculated one from the Alexandria database"}, "values": {"r²SCAN_gap_without_the_coupling_eV": 0.8, "r²SCAN_gap_with_the_coupling_eV": 0.77, "valence_top_at": "near k = (0.03, 0, 0.5)", "conduction_bottom_at": "M", "valence_spin_splitting_meV": 41, "valence_spin_splitting_coefficient_α_eV_Å": 0.48, "conduction_spin_splitting_meV": 0, "conduction_spin_splitting_coefficient_α_eV_Å": 0.08}, "ground_state": {"method": "r²SCAN+rVV10", "program": "dft", "energy_above_hull_meV_per_atom": 29, "magnetic_order": "none"}, "notes_on_the_results": {"notes": ["Without the coupling, neither edge is a threefold level that lies clear of the other bands, so no split-off energy is given.", "Spins at the valence edge: the band's two branches lie 41 meV apart. The edge lies 0.053 Å⁻¹ from A, where time reversal makes them meet, and 20 meV higher than the band there. Near A they part by 2αk, with a linear coefficient α of 0.48 eV Å across [0 0 1] and next to nothing along it. The spins circle round the point at right angles to k, in Rashba's pattern. Their component along any one axis makes up at most 50% of their squared length, with each direction of k weighted by its splitting squared. Rashba's pattern makes up 100% of the spins' squared length, with the same weights.", "Spins at the conduction edge: the band's two branches lie within 1 meV of each other. Near M they part by 2αk, with a linear coefficient α of 0.08 eV Å roughly along [3 2 1], 0.06 along [0 1 0], and next to nothing at right angles to both. The spins circle round the point at right angles to k, in Rashba's pattern. Their component along any one axis makes up at most 62% of their squared length, with each direction of k weighted by its splitting squared. The points that are equivalent to it, or nearly, have other axes, and over them all the share is 50%. Rashba's pattern makes up 89% of the spins' squared length, with the same weights.", "The remaining notes are on the crystal's structure and ground state.", "At its size, the gap in r²SCAN+rVV10 is typically 20 to 40% too narrow, by our tests, and can be under half the real one."]}, "run_times": {"this_property": ["r²SCAN single point, 2 runs (4 atoms): 6 s (108 k-points) and 10 s (450 k-points) on 4 vCPUs (AMD EPYC).", "r²SCAN single point with band energies, 3 runs (4 atoms, 243 k-points): from 9 s (bands at 42 k-points) to 16 s (bands at 153 k-points) on 4 vCPUs (AMD EPYC), summing to 35 s.", "r²SCAN+SOC single point with band energies (4 atoms, 196 k-points, with a search for the band edges over many further k-points): 9 s on 16 vCPUs (AMD EPYC).", "Together these used 5.8 vCPU-minutes."]}}